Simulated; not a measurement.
{"fragment": "O2", "formula": "O2", "covered_by": "(MeCp)*, 3 in the cell, or 1.9 a nm²", "abbreviations": {"MeCp": "methylcyclopentadienyl, C6H7"}, "face": "Ru(0001)", "about": "Part of a network of reactions for the thermal atomic layer deposition of Ru on itself. The slab was cut from the crystal at rev-vdW-DF2's lattice (a = 2.711, c = 4.276 Å), and is 6.4 Å thick, with its lowest 50% of atoms held. In rev-vdW-DF2's tests of this slab with Cl, CO and an adatom, a finer k-mesh than the energies' moved an energy of adsorption by up to 0.01 eV (0.5%), a wider cell (where the site was the same) by 0.01 eV (0.6%), and more held layers by 0.07 eV (3.3%), where the percentages are of those energies' mean size.", "method": "Plane-wave PAW DFT in our DFT code. rev-vdW-DF2 made the structures and vibrations, from starts that learned potentials proposed, and r²SCAN+rVV10, optB88-vdW and RPBE are single points on those structures. optB88-vdW is close kin to rev-vdW-DF2, so their agreement shows little. RPBE has no dispersion, so it binds large fragments too weakly, to the slab and to each other. A star marks what is adsorbed. Energies are electronic, with no zero-point energy unless they say so. PET-MAD ran with D3 dispersion. The slab is Ru100, with its lowest 50 atoms held, in a cell of 1.59 nm² by 25 Å, with a dipole correction. Its k-mesh is 2×2 shifted for structures and 3×3 shifted for energies, which are extrapolated from a Gaussian smearing of 0.2 eV. Each energy had a search for lower electronic states. rev-vdW-DF2's also tested for a magnet, and the other methods have spin only where it found one. In a bond or a structure the slab's atoms are marked (s) and the layer's (l), and z is from the slab's highest atom under the layer alone. Atoms count as bonded within 1.22 times the sum of their covalent radii plus 0.1 Å, and hollows of different stacking aren't told apart. Wavenumbers are with the slab held still, so by the reduced mass the stretch of a bond to one of its atoms is too low, by up to about half where that atom is much the lighter. The layer is held still too, so the stretch of a heavy atom's bond to one of its light atoms can be several times too low. The layer's copies are spectators, and whatever the equation names is added to them. Every structure has that same count, which stay whole on the slab but are arranged anew, and its energy is taken against the layer alone, as its own search arranged it, which needn't be the lowest way. What is added can squeeze the spectators into the rest of a small cell, which can cost more than on a wide face at this coverage. Only a metal atom that is added, bare or in a complex, may bond to spectators, and not if one of its ligands is their like. Any other bond to one counts as another species, and so as another step. Whether such a layer would form, or last at a process's temperature, isn't tested here.", "the_layer_alone_in_rev-vdW-DF2": {"copies_by_their_bonds": {"C to 1 Ru (×5)": 2, "C to 1 Ru (×4); C to 2 Ru": 1}}, "known_errors": ["Against 9 binding energies of H, O and small molecules on Ru, Rh and Ir, derived from measurements, the mean absolute error was 0.33 eV (29% of the mean size) in rev-vdW-DF2, 0.49 (43%) in r²SCAN+rVV10, 0.33 (29%) in optB88-vdW and 0.29 (25%) in RPBE. In rev-vdW-DF2, all of them were too strong. RPBE's error is mostly that of NH₃ and two alkanes, which it binds too weakly or not at all. In rev-vdW-DF2, 7 differences between them of over 0.2 eV (0.61 on average) were 25% off, and 100% had the right sign. So rev-vdW-DF2 missed our pass mark (0.2 eV and 25%, with differences under 50% off and 85% right in sign). Trends between faces are barely tested. No measured case had a halogen, a precursor or a large ligand, or was on Mo or a compound.", "That check is of clean faces. Among spectators only two values were checked, water's binding among O on Ru and CO's barrier to burning among O on Rh (with 0.44 of a layer, against the measured 0.5), and the mean absolute error was 0.18 eV (20% of the mean size) in rev-vdW-DF2, 0.33 (37%) in r²SCAN+rVV10, 0.18 (21%) in optB88-vdW and 0.27 (30%) in RPBE. These are too few for a pass.", "A lower arrangement may exist. A fragment that is no step's reactant has seldom had such a start.", "Of 161 random states and tops on covered faces, a search twice as long from another seed found one lower by over 0.1 eV for 29 (18%), by 1.12 eV at most, and only a higher one for 25. It found one for 1 of the 2 that had none.", "In 14 random cases with no spin in the narrower cells, VASP's r²SCAN+rVV10 gave the saddles' heights over their two ends within 0.008 eV of this program's on average (1.0% of their mean size), and 0.04 eV at worst."], "search": "The learned potential PET-MAD relaxed 56 starts, and then 48 changes to the lowest. The starts brought the free molecule down onto the layer or into a hole in it, or took its poses from the clean face, so a lower form may lie behind a barrier. Some were set aside, as it broke up (1 start). Another learned potential relaxed the lowest again. DFT relaxed 5 of the proposed structures.", "reaction": "O2(g) → O2*", "its_energy_eV": {"covered": {"rev-vdW-DF2": -2.21, "r²SCAN+rVV10": -2.13, "optB88-vdW": -2.28, "RPBE": -1.52, "range": "0.76 eV, 37% of their mean size (0.15 eV without RPBE)", "signs": "agree"}}, "in_rev-vdW-DF2": {"bonded": "O to 1 Ru (×2)", "bonds_to_the_slab_Å": {"O1–Ru(s)": [1.97], "O2–Ru(s)": [1.98]}, "own_bonds_Å": {"O1–O2": 1.46}, "bader_charge_e": -0.92, "bader_charges_e": {"O1": -0.46, "O2": -0.46}, "work_function_eV": {"the_layer_alone": 3.84, "with_it": 3.99}, "wavenumbers_cm-1": "56 103 224 391 497 574", "to_the_nearest_spectators_Å": ["O1–H(l) 2.55", "O2–H(l) 2.71", "O2–H(l) 2.80"], "structure_Å": "O1 0.00 0.00 1.82; O2 0.61 -1.33 1.82; Ru(s) -0.13 0.61 -0.04; Ru(s) 1.17 -1.72 -0.04; H(l) -1.54 1.92 2.50; H(l) 3.00 -0.16 2.30; H(l) -1.86 -2.38 2.64"}, "notes": ["So that value says nothing of the layer's effect, and isn't given."], "doubts": ["Some of these results are doubtful; see the notes after them."], "notes_on_the_results": {"doubts": ["In rev-vdW-DF2 3 of 5 starts of O2* didn't stay as they were. The lowest of those became 2 O*, 3.17 eV below the given state, which may be short-lived."]}, "run_times": ["a search for a fragment's layers with the learned potential PET-MAD (217 atoms): 6,153 s on 16 vCPUs (AMD EPYC).", "anneals by molecular dynamics, and relaxations with a learned potential, and not DFT (139 atoms): 61 s on one shared H100.", "relaxations with a learned potential, and not DFT, 2 runs (139 to 141 atoms): 2 s each on one shared H100.", "rev-vdW-DF2 relaxation of a slab in our DFT code, 13 runs (139 to 141 atoms): 289 to 1,758 s each on 16 vCPUs (AMD EPYC, Intel Xeon).", "rev-vdW-DF2 single point on a slab in our DFT code, with a search for lower electronic states, 5 runs (139 to 141 atoms): 61 to 1,757 s each on 16 vCPUs (AMD EPYC, Intel Xeon).", "a search for a fragment's poses with the learned potential PET-MAD (102 atoms): 189 s on 16 vCPUs (AMD EPYC).", "a search for a fragment's poses among spectators with the learned potential PET-MAD (141 atoms): 361 s on 16 vCPUs (AMD EPYC).", "r²SCAN+rVV10 single point on a slab in our DFT code, with a search for lower electronic states, 3 runs (139 to 141 atoms): 377 to 630 s each on 16 vCPUs (AMD EPYC, Intel Xeon).", "optB88-vdW single point on a slab in our DFT code, with a search for lower electronic states, 3 runs (139 to 141 atoms): 117 to 147 s each on 16 vCPUs (AMD EPYC, Intel Xeon).", "RPBE single point on a slab in our DFT code, with a search for lower electronic states, 3 runs (139 to 141 atoms): 64 to 146 s each on 16 vCPUs (AMD EPYC, Intel Xeon).", "rev-vdW-DF2 force constants of an adsorbate by finite differences in our DFT code (141 atoms): 516 s on 16 vCPUs (Intel Xeon)."]}